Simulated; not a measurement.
{"formula": "BiMn2O2(AsO4)", "space_group": "Pnma", "property": "refractive index and optical absorption", "method": {"name": "r²SCAN+U by independent particles, moved to HSE06's gap, without excitons, local fields, phonons or spin–orbit coupling", "program": "dft", "known_error": "We have no test on magnets, and in our tests on 54 other crystals with direct gaps over 1.2 eV, it missed the refractive index measured below the gap by 3% on average."}, "notes": ["In a magnet one shift for all transitions is crude, and those within an ion's own shell, which colour many such crystals, are missing. If p, d or f levels of Bi form a band edge, spin–orbit coupling mixes them, which can brighten a weak or forbidden transition, though not one that parity forbids, and can shrink the spread between polarisations.", "Spin–orbit coupling, which is left out, narrows the band gap by an estimated 0.27 eV, and may move the onsets by as much.", "The onsets share the error of HSE06's gap. In our tests on 44 magnetic insulators of 3d metals, HSE06 missed the measured gap, mostly an edge of absorption, by 0.7 eV on average, and was usually too wide.", "Coordinates of k are in the reciprocal axes of the conventional cell.", "The remaining notes are on the crystal's structure and ground state.", "In our tests on oxides, the gap in r²SCAN with a U missed measured ones by 0.5 eV on average, and was about as often too wide as too narrow.", "With spin–orbit coupling a gap in r²SCAN+U is usually too narrow, so it needn't be nearer the real one than the gap without.", "r²SCAN+U can choose the wrong magnetic order, or give one to a crystal that really has none."], "caution": "The crystal's structure or ground state is in some doubt; see the notes after the results.", "structure": {"cell": {"a": 12.355, "b": 5.5, "c": 8.226}, "sites": [["Bi", "4c", 0.0911, 0.25, 0.0165], ["Mn", "4c", 0.3984, 0.25, 0.1929], ["Mn", "4c", 0.4084, 0.25, 0.7926], ["As", "4c", 0.1975, 0.25, 0.4659], ["O", "4c", 0.2373, 0.25, 0.2694], ["O", "4c", 0.306, 0.25, 0.5881], ["O", "8d", 0.0074, 0.5041, 0.8349], ["O", "8d", 0.1212, 0.503, 0.4923]], "relaxed_in": "r²SCAN+U (U = 1.7 eV on Mn)", "starting_structure": "a calculated one from the Materials Cloud three-dimensional crystals database, as copied in the data set Massive Atomic Diversity"}, "values": {"refractive_index_at_long_wavelengths": 1.96, "electronic_permittivity": 3.86, "refractive_index_at_589_nm": 2.01, "refractive_index_at_589_nm_by_polarisation": {"along a": 1.97, "along b": 2.04, "along c": 2.03}, "birefringence_at_long_wavelengths": 0.065, "birefringence_at_589_nm": 0.076, "abbe_number": 27, "onset_of_direct_absorption_at_1_per_μm_eV": 3.96, "onset_above_band_gap_eV": 0.84, "onset_of_direct_absorption_at_10_per_μm_eV": 4.82, "direct_absorption_at_589_nm_per_μm": 0, "efficiency_of_an_ideal_solar_cell_0.5_μm_thick_by_direct_absorption_percent": 0.7}, "ground_state": {"method": "r²SCAN+U", "program": "dft", "energy_above_hull_meV_per_atom": 4, "magnetic_order": "antiferromagnetic"}, "notes_on_the_results": {"notes": ["Every transition is moved up by 0.89 eV, which makes the least direct gap 3.23 eV, as in HSE06. The band gap in HSE06 is 3.12 eV, and without phonons nothing is absorbed between the two.", "The transition across r²SCAN+U's least direct gap, at the zone-boundary point k = (0.5, 0, 0.5), is forbidden or nearly so: its Kane energy 2|p|²/m is under 0.01 eV. The first transition at that point whose mean Kane energy is 1 eV or more lies 1.74 eV higher.", "Direct absorption that is under 1 per μm, but can still matter in a thick piece, begins at the least direct gap of 3.23 eV.", "Some polarisation reaches 1 per μm at 3.56 eV, and at 4.18 eV all of them do, a spread of 0.62 eV. By axis, it is first reached at 4.16 eV along a, 3.56 eV along b and 4.18 eV along c. In between, the strongest absorption falls back to 1.1 per μm, at 3.88 eV.", "Up to 10 eV, the mean ε₂, smoothed, has a peak of 4.7 at 7.3 eV.", "Sunlight (AM1.5G) offers 1.3 mA/cm² above the band gap of 3.12 eV, of which a film 500 nm thick on a mirror, with no reflection at its front, absorbs 0.3 by direct transitions. With only the radiative loss of a perfect absorber with that gap, a film's efficiency would be 0.7%.", "The remaining notes are on the crystal's structure and ground state.", "The ground state's band edges weren't searched for again with spin–orbit coupling, so its gap with that may be too wide."]}, "run_times": {"this_property": ["HSE06 single point with band energies (40 atoms, 18 k-points, bands at 3 k-points, spin-polarised): 93 s on 32 vCPUs (AMD EPYC).", "r²SCAN+U single point with independent-particle optics, 2 runs (40 atoms, 105 k-points, spin-polarised): 2.9 min (1 k-point for the optics, 97 empty bands) and 89 min (160 empty bands) on 16 vCPUs (AMD EPYC).", "Together these used 25 vCPU-hours."]}}